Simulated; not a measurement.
{"formula": "InGaN2", "space_group": "Pmc2_1", "property": "doping limits", "method": {"name": "r²SCAN supercells of the charged native defects, at one k-point, corrected for their size, and set against HSE06's band edges", "program": "VASP 6.6.1, with our DFT code for the band edges and the permittivity, and pydefect 0.10.1 for the correction", "known_error": "Where two crystals' limits differed by 0.75 eV or more, the one with the lower value had reached the higher measured carrier density in 26 of 26 p-type pairs, mostly against three oxides, and 36 of 47 n-type ones, and in wide gaps the limits can be too hopeful by 0.7 eV or more."}, "notes": ["The limits are from vacancies of In, Ga and N; interstitial In, Ga and N; the antisites N on Ga, N on In, Ga on N, In on N, Ga on In and In on Ga. Net charges are in brackets, with any spin. With its electrons paired, each is taken at its usual charges, or, if it has none, at growing charges of both signs, up to one that is too great for it, and beyond 4 only as far as its ions' full charges lead. Unpaired electrons are tried where one of those states has a level for them. A listed state needn't be the defect's stable one anywhere in the gap, and at a high charge may include carriers that the host traps beside it. The supercell has 64 atoms, and its images lie 10.4 Å apart. There, at one mean-value k-point, away from Γ, VASP relaxed 124 defect structures with PBEsol, and then, with r²SCAN, each defect's best at each charge that it held. A relaxation stops, often at its first step in the second functional, once it is predicted to gain under 4 meV more in the first or 8 meV in the second, and that gain is counted. One that runs out of steps may have up to 50 meV left. The size correction (after Kumagai and Oba) uses a static permittivity of 11.2 to 12.4 by axis.", "A limit is the Fermi level at which the first of these native defects costs nothing, and says nothing of whether a dopant dissolves or is shallow."], "caution": "Some of these results are doubtful; see the notes after them.", "structure": {"cell": {"a": 3.344, "b": 5.855, "c": 5.452}, "sites": [["In", "2a", 0, 0.1736, 0], ["Ga", "2b", 0.5, 0.3394, 0.499], ["N", "2a", 0, 0.1838, 0.6014], ["N", "2b", 0.5, 0.3573, 0.1423]], "relaxed_in": "r²SCAN", "starting_structure": "an ordered model of a disordered alloy, made by putting other elements into a structure from the Materials Project or the Crystallography Open Database and relaxing it with the learned potential PET-OMat"}, "values": {"host_band_gap_eV": 1.59, "p_type_limit_above_valence_band_eV": 0.03, "n_type_limit_below_conduction_band_eV": -2.01, "growth_for_these_limits": "the one that needs the least gas"}, "ground_state": {"method": "r²SCAN", "program": "our DFT code", "energy_above_hull_meV_per_atom": 33, "magnetic_order": "none"}, "notes_on_the_results": {"notes": ["Aligned by the mean electrostatic potential, HSE06's valence-band top lies 0.52 eV below r²SCAN's, and its conduction-band bottom 0.21 eV above r²SCAN's, whose gap is 0.86 eV with the supercell's settings. The chemical potentials are bounded by the crystal's competing phases, calculated in our DFT code with r²SCAN at 0 K, and by N₂ at 1000 K and 1 bar, with free energies from CODATA and the NIST-JANAF tables. Any lower form of its own formula is ignored. These energies put the crystal 33 meV per atom above its competing phases of other formulas, so it is taken as level with them, which narrows the chemical potentials' range or fixes them.", "p-type limit: 0.03 eV, counted from the valence-band top into the gap. With the Fermi level there, the N vacancy (+) costs nothing. By HSE06's edges that is too near the edge to tell whether p-type doping is hindered. This is with chemical potentials, counted from the elements at 0 K, of 0.00 eV for In, −1.11 eV for Ga and −0.20 eV for N, in equilibrium with elemental In, solid GaN from the Materials Project and solid InN from the Materials Project. By these energies the crystal can't form from N₂ at 1000 K and 1 bar (−1.03 eV for N), so the growth that needs the least of that gas is taken, whether or not it is the best. For p-type doping it is usually the worst.", "In that growth, with the Fermi level at the valence-band top, the formation energies, in the order in which the donors would pin it, are −0.03 eV for the N vacancy (+), 0.86 eV for In on N (4+), 1.19 eV for interstitial Ga (3+), 1.73 eV for Ga on N (4+), 1.55 eV for interstitial N (3+), 1.95 eV for interstitial In (3+), 2.18 eV for In on N (3+, spin 1/2), 1.50 eV for interstitial N (2+, spin 1/2), 2.49 eV for Ga on N (3+, spin 1/2), 3.64 eV for N on Ga (3+, spin 1/2), 4.21 eV for N on In (3+, spin 1/2), 3.15 eV for interstitial Ga (2+, spin 1/2), 3.32 eV for In on N (2+), 3.32 eV for Ga on N (2+), 3.89 eV for N on Ga (2+), 1.99 eV for interstitial N (+, spin 1), 4.25 eV for interstitial In (2+, spin 1/2), 4.52 eV for N on In (2+), 4.64 eV for interstitial Ga (+), 5.00 eV for Ga on N (+, spin 1/2), 5.06 eV for N on Ga (+, spin 1/2), 5.59 eV for N on In (+, spin 1/2) and 6.15 eV for interstitial In (+). Where a defect costs more at a greater charge, by these energies it never takes that charge with the Fermi level in the gap. Around the N vacancy (+), its 2 nearest Ga (at first 1.94 Å away) move about 0.2 Å outwards, and its 2 nearest In (at first 2.13 Å away) move about 0.15 Å inwards.", "n-type limit: −2.01 eV, counted from the conduction-band bottom into the gap, and so inside the band. Only with the Fermi level there would the In vacancy (3−) cost nothing. This is in the same growth.", "In that growth, with the Fermi level at the conduction-band bottom, the formation energies, in the order in which the acceptors would pin it, are 6.03 eV for the In vacancy (3−), 6.08 eV for the Ga vacancy (3−), 7.69 eV for interstitial N (3−), 5.54 eV for the In vacancy (2−, spin 1/2), 5.82 eV for the Ga vacancy (2−, spin 1/2), 6.43 eV for interstitial N (2−, spin 1/2), 7.06 eV for Ga on N (2−), 7.71 eV for N on Ga (2−), 7.88 eV for In on N (2−), 3.98 eV for interstitial N (−), 8.19 eV for N on In (2−), 6.21 eV for Ga on N (−, spin 1/2), 6.37 eV for N on In (−, spin 1/2), 6.83 eV for In on N (−, spin 1/2) and 6.98 eV for N on Ga (−, spin 1/2). Where a defect costs more at a greater charge, by these energies it never takes that charge with the Fermi level in the gap. Around the In vacancy (3−), its 4 nearest N (at first 2.13 to 2.17 Å away) move by 0.1 to 0.4 Å outwards.", "The N vacancy (3+), the N vacancy (2+), N on Ga (4+), N on In (4+), Ga on N (6+), Ga on N (5+), In on N (6+) and In on N (5+) are left out, since each doesn't hold that charge here, and takes electrons from the valence band or from distant atoms. The N vacancy (3−), the N vacancy (−), the N vacancy (2−), N on Ga (4−), N on Ga (3−), N on In (4−), N on In (3−), Ga on N (4−), Ga on N (3−), Ga on In (2−), Ga on In (−), In on N (4−), In on N (3−), In on Ga (2−) and In on Ga (−) are left out, since each doesn't hold that charge here, and gives electrons to the conduction band or to distant atoms. Whether a defect holds a charge was tested only in PBEsol or r²SCAN, so a state that is left out might be held with the Fermi level between r²SCAN's band edge and HSE06's. Both limits lie beyond r²SCAN's own band edges, so such a state could pin the Fermi level sooner. A hole or an electron in a wide orbital that is made of a band's own states is taken to move with that band's edge from r²SCAN to HSE06. The formation energies above include that change, which is 0.42 eV for interstitial In (+), 0.21 eV for interstitial In (2+, spin 1/2) and 0.42 eV for N on In (2−). Far inside a band, a charge state that wasn't calculated can form first. So may one that the defect doesn't hold at the band's edge. Such a limit can therefore be too hopeful, by up to about 1 eV.", "The remaining notes are on the crystal's structure and ground state.", "At its size, the gap in r²SCAN is typically 20 to 40% too narrow, by our tests, and can be under half the real one."]}, "run_times": {"this_property": ["Our DFT code, r²SCAN single point (8 atoms, 90 k-points): 5 s on 4 vCPUs (AMD EPYC).", "Our DFT code, HSE06 single point (8 atoms, 160 k-points): 19 s on 16 vCPUs (AMD EPYC).", "Our DFT code, r²SCAN single point with band energies (8 atoms, 250 k-points, bands at 4 k-points): 8 s on 4 vCPUs (AMD EPYC).", "Our DFT code, r²SCAN DFPT Γ-point phonons, permittivity and Born charges with their ground state (8 atoms, 224 k-points, further k-points of its own for the field's response): 33 s on 16 vCPUs (AMD EPYC).", "pydefect, finite-size charge corrections, 163 runs: 2 to 5 s each on 4 vCPUs, summing to 7.8 min.", "Its runs, timed or not, include those on the perfect crystal, and any on an element, but not those behind its hull of competing phases."]}}